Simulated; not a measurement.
{"formula": "VCo7", "space_group": "P-6m2", "property": "magnetic moments under pressure", "method": {"name": "r²SCAN, from cells of slightly less and more volume with the shape and atoms relaxed, at 0 K", "program": "dft", "known_error": "In our tests of r²SCAN on three strongly magnetic metals, the net moment's fall with pressure was within 12% of the measured one in two of them, but three times too small in YFe₂, and in 29 crystals whose d ln m/d ln V was 1 or more, another meta-GGA found no magnetic order in half, and typically differed by a factor of two in the rest."}, "notes": ["The remaining notes are on the crystal's structure and ground state.", "r²SCAN puts the magnetic metals Cr, Fe and Co too low in energy beside many of their compounds, so one that has been made can seem unstable, most of all where that element is among its competing phases.", "r²SCAN can give a metal moments that are too large, or that the real one lacks, and can choose the wrong order."], "structure": {"cell": {"a": 4.993, "c": 4.021}, "sites": [["V", "1a", 0, 0, 0], ["Co", "1d", "1/3", "2/3", 0.5], ["Co", "3j", 0.4995, 0.5005, 0], ["Co", "3k", 0.8299, 0.1701, 0.5]], "relaxed_in": "r²SCAN", "starting_structure": "a calculated one from the Alexandria database"}, "values": {"log_moment_slope_with_log_volume": 1.05, "hydrostatic_bulk_modulus_GPa": 212}, "ground_state": {"method": "r²SCAN", "program": "dft", "energy_above_hull_meV_per_atom": 66, "magnetic_order": "ferrimagnetic"}, "notes_on_the_results": {"notes": ["With 2% less and more volume (steps of 0.02 in ln V), and the shape and atoms relaxed, in the same magnetic order, the pressure changes by +4.43 and −4.06 GPa, which is a bulk modulus of 212 GPa. Each 1% of volume changes a by 0.33% and c by 0.35%.", "The integral of the spin density's size, which is 1.84 μB per atom, changes by −2.16% when squeezed and by +2.06% when stretched, so d ln m/d ln V is 1.05. The net moment changes by −0.109 and +0.093 μB per formula unit."]}, "run_times": {"this_property": ["r²SCAN relaxation in a fixed cell, 5 runs (8 atoms, 1,200 k-points, spin-polarised): from 16 s (1 step) to 24 s (3 steps) on 16 vCPUs, summing to 1.7 min."]}}